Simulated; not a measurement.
{"formula": "Sr4Te3Se", "space_group": "P2/c", "property": "orbital make-up of the electronic states", "method": {"name": "r²SCAN+rVV10, with Löwdin's projections of the states", "program": "our DFT code", "known_error": "In our tests on 61 crystals, our DFT code and VASP agreed within 0.05 eV on a centre and 1 point on a share nine times in ten, but another choice of orbitals often changes a share by 10 to 60% of itself, and typically moves a centre by 0.1 eV, or by 0.3 for an early metal's d and 0.7 for a metal's p."}, "notes": ["Our DFT code projects the states on free atoms' orbitals, made orthogonal by Löwdin's method, and our own script averages over energy, so counts and shares are approximate.", "A shell's centre is the mean energy of the middle 80% of its filled states, over all its element's atoms, and its marks are the means around their 10% and 90% points. Its count includes its share of the bonds, so a formally empty shell has one too.", "Energies are from the valence-band top, and states are counted down to −17 eV. A shell may have gaps between its marks, so its centre is a mean and needn't be a level. Weight in a distant band can pull a mark far out, and the centre too.", "The shares of the highest filled and the lowest empty state are means over any states that are degenerate with them. Those within 0.3 eV can differ, since a flatter band nearby can outweigh that state.", "The rest of the states lies in shells that aren't named, such as most elements' outer s, or in no orbital, as between the atoms. Most metals' empty p shells aren't projected on, so their neighbours' counts and shares take in part of that weight.", "The empty d shell of Sr is projected on for the shares, and not for the counts.", "The d shell of Sr is wide enough to take in part of the neighbours' states, so its weight in the filled states can be too high.", "These states are calculated without spin–orbit coupling, which would split Se 4p and Te 5p.", "The remaining notes are on the crystal's structure and ground state.", "The gap in r²SCAN+rVV10 is typically 20 to 30% too narrow, by our tests.", "With spin–orbit coupling a gap in r²SCAN+rVV10 is usually too narrow, so it needn't be nearer the real one than the gap without."], "values": {"filled_shells": {"Te 5s": {"electrons_per_atom": 1.8, "centre_eV": -9.71, "lower_mark_eV": -9.9, "upper_mark_eV": -9.6}, "Te 5p": {"electrons_per_atom": 5.4, "centre_eV": -1.27, "lower_mark_eV": -2.3, "upper_mark_eV": -0.6}, "Se 4p": {"electrons_per_atom": 5.4, "centre_eV": -1.61, "lower_mark_eV": -2.4, "upper_mark_eV": -1.0}}, "shares_within_0.3_eV_of_the_valence_band_top_percent": {"Te 5p": 81, "Se 4p": 10, "Sr 4d": 7, "the rest": 1}, "shares_within_0.3_eV_of_the_conduction_band_bottom_percent": {"Sr 4d": 94, "Te 5p": 2, "Se 4p": 1, "the rest": 3}, "shares_of_the_highest_filled_state_percent": {"Te 5p": 87, "Se 4p": 11, "Sr 4d": 1, "the rest": 1}, "shares_of_the_lowest_empty_state_percent": {"Sr 4d": 97, "the rest": 3}}, "structure": {"cell": {"a": 8.043, "b": 9.288, "c": 8.033, "beta": 109.49}, "sites": [["Sr", "4g", 0.2538, 0.132, 0.0073], ["Sr", "4g", 0.2621, 0.3814, 0.4977], ["Te", "2e", 0, 0.1258, 0.25], ["Te", "2e", 0, 0.624, 0.25], ["Te", "2f", 0.5, 0.8739, 0.25], ["Se", "2f", 0.5, 0.3772, 0.25]], "relaxed_in": "r²SCAN+rVV10", "starting_structure": "a calculated one from the Alexandria database"}, "ground_state": {"method": "r²SCAN+rVV10", "program": "our DFT code", "energy_above_hull_meV_per_atom": 16, "magnetic_order": "none"}, "run_times": {"this_property": ["Our DFT code, r²SCAN+rVV10 single point with density of states, 2 runs (16 atoms, 48 k-points, 384-point k-mesh for the density of states): 81 to 92 s each on 16 vCPUs (AMD EPYC).", "Of these, the runs added for the analysis of the shells (methods run: r²SCAN+rVV10) used 22 vCPU-minutes.", "Of these, the runs added for the analysis of the band edges (methods run: r²SCAN+rVV10) used 25 vCPU-minutes.", "A calculation may also rest on runs that weren't added for it."]}}